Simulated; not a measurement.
{"subject": "Segregation of Zr to the coincidence interface of Mo(001) with TiN(001)", "series": ["Guests at the coincidence interface of Mo(001) with TiN(001), in which the guest changes", "Zr at the interfaces of Mo (bcc), in which the other material or the faces that meet changes"], "method": "Plane-wave PAW r²SCAN, at a cutoff of 510 eV, with no spin–orbit coupling, zero-point energy or entropy. The periodic cell has 146 sites and one guest for every 0.79 nm² of the interface, 8.9 Å from its images. Its size is fixed, and its second interface, whose atoms are held, is 15.0 Å away across the Mo. The learned potential PET-MAD proposed forms at the interface from 28 starts. r²SCAN relaxed 7 of those forms, mostly the likeliest to be lowest. The perfect crystal, in a cell of 128 sites, was searched likewise. The starts had the guest both on sites and in holes, and an atom that it replaces goes to the perfect crystal. The interface has more symmetry than the whole cell, so some of the forms that were relaxed may be near copies. Only the lowest of any that match is listed. A guest beside a vacancy wasn't tried, and a large one may lie lower there. Nor was it tried on the sites of the TiN or inside that, where it may lie lower. Relaxations ran to 0.015 eV/Å, looser than the program's default, on 5 k-points with a Gaussian smearing of 0.25 eV. Each energy is a single point on 33 k-points, at a smearing of 0.15 eV, with a search for lower electronic states, extrapolated to no smearing. In those the program solves a few k-points and interpolates to the rest, which isn't its default, and the search's trials take a coarser mesh. The other cells' meshes are about as dense. The other methods are such single points on r²SCAN's lowest structures, scaled to their own volume of Mo: PBEsol (480 eV, lengths × 0.9932) and RPBE (480 eV, lengths × 1.008). Neighbours are an element's atoms up to 1.25 times as far as its nearest. A segregation energy is a form's energy less that of the guest's lowest form in the perfect crystal, so a negative one means that the interface binds it. Whether the guest would dissolve or precipitate isn't tested.", "known_errors": "In our tests on 6 cases at interfaces, twice the area moved the lowest segregation energy by 0.04 eV on average (8% of the mean size, and at most 0.11 eV), and the change in the work of separation by 0.07 eV on average (8% of the mean size, and at most 0.18 eV). Harder searches on other potentials found a form over 0.05 eV lower, in the bulk or at the interface, in none of 20 random cases, and on the faces in 4 of 20. None of those tests had a compound wire or SiO2. ", "lab_check": "Too few measurements could be compared to pass or fail our segregation energies at interfaces. Against the only one, a loosely measured enthalpy at Al's interface with Al₂O₃, r²SCAN bound the guest too weakly, by 57% of the measured size.", "clean_interface": {"method": "r²SCAN", "surface_cells_of_wire_and_partner": [8, 9], "angle_between_their_shortest_lattice_vectors_deg": 45.0, "wire_strain_percent": 0, "partner_principal_strains_percent": [-0.7, -0.7], "wire_thickness_A": 15.0, "partner_thickness_A": 8.7, "wire_atoms_in_a_full_layer": 8, "wire_atoms_added_at_the_interface": 2, "wires_outer_layers": [{"atoms": 10, "spacing_from_the_partners_first_layer_A": 2.23}], "pairs_across_the_interface": {"Mo-N": {"shortest_A": 2.03, "within_2.7_A": {"pairs_per_nm2": 11.3, "mean_A": 2.19}}, "Mo-Ti": {"shortest_A": 2.56, "within_3.77_A": {"pairs_per_nm2": 46.6, "mean_A": 3.04}}}, "work_of_separation_J_m2": 2.38, "parted_face": "The faces keep the interface's own arrangement or number of atoms, so they aren't both perfect.", "work_of_adhesion_against_a_perfect_face_J_m2": 2.26, "work_of_parting_one_layer_within_the_wire_J_m2": 4.89, "found_by": "learned potentials' searches over translations and the number of the wire's atoms, with the lowest forms relaxed in r²SCAN. The orientation and termination were chosen, and the interface was kept sharp."}, "in_the_perfect_crystal": [{"form": "in place of Mo", "r²SCAN": {"site_without_the_guest": {"neighbours": "14 Mo at a mean 2.91 Å", "Voronoi_volume_A3": 15.6}, "guest_to_neighbours_A": {"Mo": [2.78, 2.78, 2.78, 2.78, 2.78, 2.78, 2.78, 2.78, 3.17, 3.17, 3.17, 3.17, 3.17, 3.17]}, "guest_Voronoi_volume_A3": 16.4, "largest_move_of_the_host_A": 0.05, "guest_Bader_charge_e": 1.2, "guest_Hirshfeld_moment_muB": 0.0}, "PBEsol": {"guest_Hirshfeld_moment_muB": 0.0}, "RPBE": {"guest_Hirshfeld_moment_muB": 0.0}}], "at_the_interface": [{"form": "in place of Mo, 1.3 Å from the plane (the roomiest site)", "r²SCAN": {"site_without_the_guest": {"neighbours": "1 N at a mean 2.35 Å, 9 Mo at a mean 3.00 Å and 4 Ti at a mean 3.19 Å", "Voronoi_volume_A3": 17.7}, "guest_to_neighbours_A": {"N": [2.35], "Mo": [2.88, 2.88, 2.89, 2.89, 3.18, 3.18, 3.18, 3.18, 3.41, 3.47, 3.47, 3.47, 3.48], "Ti": [3.17, 3.17, 3.17, 3.17]}, "guest_Voronoi_volume_A3": 18.5, "largest_move_of_the_host_A": 0.11, "guest_Bader_charge_e": 1.46, "guest_Hirshfeld_moment_muB": 0.0, "segregation_energy_eV": -1.54}, "PBEsol": {"guest_Hirshfeld_moment_muB": 0.0}, "RPBE": {"guest_Hirshfeld_moment_muB": 0.0}}, {"form": "in place of Mo, 1.2 Å from the plane", "r²SCAN": {"site_without_the_guest": {"neighbours": "1 N at a mean 2.30 Å, 7 Mo at a mean 2.82 Å and 4 Ti at a mean 3.15 Å", "Voronoi_volume_A3": 16.3}, "guest_to_neighbours_A": {"N": [2.32], "Mo": [2.78, 2.78, 2.83, 2.84, 3.02, 3.21, 3.21, 3.44], "Ti": [2.88, 3.19, 3.19, 3.38]}, "guest_Voronoi_volume_A3": 18.1, "largest_move_of_the_host_A": 0.42, "guest_Bader_charge_e": 1.29, "guest_Hirshfeld_moment_muB": 0.0, "segregation_energy_eV": -0.71}}, {"form": "in place of Mo, 2.9 Å from the plane", "r²SCAN": {"site_without_the_guest": {"neighbours": "12 Mo at a mean 2.91 Å", "Voronoi_volume_A3": 16.5}, "guest_to_neighbours_A": {"Mo": [2.71, 2.72, 2.72, 2.74, 2.83, 2.83, 2.99, 3.17, 3.17, 3.2, 3.2, 3.27, 3.38, 3.38]}, "guest_Voronoi_volume_A3": 17.7, "largest_move_of_the_host_A": 0.11, "guest_Bader_charge_e": 1.16, "guest_Hirshfeld_moment_muB": 0.0, "segregation_energy_eV": -0.14}}, {"form": "in place of Mo, 3.0 Å from the plane", "r²SCAN": {"site_without_the_guest": {"neighbours": "10 Mo at a mean 2.84 Å", "Voronoi_volume_A3": 16.5}, "guest_to_neighbours_A": {"Mo": [2.7, 2.72, 2.72, 2.73, 2.83, 2.83, 3.0, 3.16, 3.16, 3.2, 3.2, 3.27]}, "guest_Voronoi_volume_A3": 17.7, "largest_move_of_the_host_A": 0.11, "guest_Bader_charge_e": 1.16, "guest_Hirshfeld_moment_muB": 0.0, "segregation_energy_eV": -0.13}}, {"form": "in place of Mo, 1.8 Å from the plane", "r²SCAN": {"site_without_the_guest": {"neighbours": "1 Ti at a mean 2.56 Å, 9 Mo at a mean 2.73 Å and 4 N at a mean 3.54 Å", "Voronoi_volume_A3": 15.3}, "guest_off_that_site_A": 0.53, "guest_to_neighbours_A": {"Ti": [2.69], "Mo": [2.83, 2.84, 2.86, 2.87, 2.95, 2.96, 2.98, 3.0, 3.2], "N": [3.0, 3.03, 3.09, 3.11]}, "guest_Voronoi_volume_A3": 17.9, "largest_move_of_the_host_A": 0.65, "guest_Bader_charge_e": 1.11, "guest_Hirshfeld_moment_muB": 0.0, "segregation_energy_eV": 0.11}}, {"form": "in place of Mo, 0.8 Å from the plane (the tightest site)", "r²SCAN": {"site_without_the_guest": {"neighbours": "1 N at a mean 2.03 Å and 4 Mo at a mean 2.58 Å", "Voronoi_volume_A3": 15.1}, "guest_to_neighbours_A": {"N": [2.17], "Mo": [2.56, 2.7, 2.73, 2.74, 3.18, 3.18], "Ti": [2.93, 2.94, 3.13, 3.14]}, "guest_Voronoi_volume_A3": 16.7, "largest_move_of_the_host_A": 0.2, "guest_Bader_charge_e": 1.07, "guest_Hirshfeld_moment_muB": 0.0, "segregation_energy_eV": 0.26}}], "lowest_form": {"segregation_energy_eV": {"r²SCAN": -1.54, "PBEsol": -1.46, "RPBE": -1.41}, "agreement": "The methods agree on the sign. In r²SCAN, PBEsol and RPBE the interface binds the guest. They span 0.13 eV, or 8% of the largest."}, "cohesion": {"method": "The cell is parted between its two materials by 13 Å of vacuum, with a dipole correction, and relaxed. The change in the work of separation is the guest's energy on the faces less that in its lowest form at the interface (Rice and Wang's measure), so a positive one strengthens it and a negative one embrittles it. This is ideal brittle parting, with no plasticity, and it matters only as far as the guest gathers there. r²SCAN relaxed 5 of the potential's forms on the faces. Some places that would also draw an added Mo atom out of the perfect crystal aren't counted for an added guest. The two materials stay joined at the cell's second interface.", "lab_check": "This sort missed its lab check, of the sign of a guest's effect on adhesion. With the guest in the lowest form that counted on either face, r²SCAN (in some cases r²SCAN+rVV10) had the right sign in 12 of 13 cases where it lowers a measured adhesion, and in 6 of 11 where it raises one (3 of 11 before we found values on oxides' faces unsound, and stopped counting them). With the guest kept on the wire's face those were 9 of 13 and 9 of 11. Most of the measurements are loose, and a bare face can be far more reactive than a real one.", "with_the_guest_on_the_face_of_the_wire": {"form": "in place of Mo, 1.1 Å beneath the outermost plane of the face of Mo, though open to the vacuum", "r²SCAN": {"site_without_the_guest": {"neighbours": "6 Mo at a mean 2.76 Å"}, "guest_off_that_site_A": 0.41, "guest_to_neighbours_A": {"Mo": [2.83, 2.83, 2.93, 2.93, 3.14, 3.25, 3.25, 3.33, 3.35]}, "largest_move_of_the_host_A": 0.11, "guest_Bader_charge_e": 1.06, "guest_Hirshfeld_moment_muB": 0.0, "change_in_work_function_eV": -0.08, "segregation_energy_eV": -1.36}, "PBEsol": {"guest_Hirshfeld_moment_muB": 0.0}, "RPBE": {"guest_Hirshfeld_moment_muB": 0.0}, "change_in_work_of_separation_eV_per_guest": {"r²SCAN": 0.18, "PBEsol": 0.15, "RPBE": 0.23}, "at_this_coverage": {"r²SCAN": {"J_m2": 0.04, "percent_of_the_clean_work": 1.5}}, "agreement": "The methods agree on the sign. In r²SCAN, PBEsol and RPBE it raises the work of separation of the interface. They span 0.08 eV, or 35% of the largest."}, "with_the_guest_on_the_face_of_the_other_material": {"form": "added, 2.0 Å beyond the outermost plane of the face of TiN", "r²SCAN": {"guest_to_neighbours_A": {"N": [2.04]}, "largest_move_of_the_host_A": 0.14, "guest_Bader_charge_e": 0.4, "guest_Hirshfeld_moment_muB": 0.93, "change_in_work_function_eV": -0.06, "segregation_energy_eV": 2.71}, "PBEsol": {"guest_Hirshfeld_moment_muB": 0.87}, "RPBE": {"guest_Hirshfeld_moment_muB": 0.94}, "change_in_work_of_separation_eV_per_guest": {"r²SCAN": 4.25, "PBEsol": 4.45, "RPBE": 4.22}, "at_this_coverage": {"r²SCAN": {"J_m2": 0.86, "percent_of_the_clean_work": 36.0}}, "agreement": "The methods agree on the sign. In r²SCAN, PBEsol and RPBE it raises the work of this parting, which isn't the easiest. They span 0.23 eV, or 5% of the largest."}}, "structure": {"about": "The lowest form at the interface, relaxed in r²SCAN, in Å, from the guest outwards. The interface is normal to z.", "cell": [[6.301, 6.301, 0.0], [-6.301, 6.301, 0.0], [-0.391, -0.391, 23.641]], "atoms": "Zr 0.00 0.00 0.00; N 0.00 0.00 2.35; Mo -1.51 -1.51 -1.93; Mo -1.51 1.52 -1.93; Mo 1.52 -1.51 -1.94; Mo 1.52 1.51 -1.94; Ti 0.00 -2.06 2.40; Ti 2.06 0.00 2.41; Ti -2.06 0.00 2.40; Ti 0.00 2.06 2.41; Mo 2.23 -2.23 0.39; Mo -2.23 -2.23 0.40; Mo -2.23 2.23 0.39; Mo 2.23 2.23 0.39; Mo 0.00 0.00 -3.41; Mo 0.00 -3.47 -0.01; Mo -3.47 0.00 -0.01; Mo 3.47 0.00 0.00; Mo 0.00 3.48 0.00; N 2.11 -2.11 2.42; N -2.11 2.11 2.42; N 2.11 2.11 2.43; N -2.11 -2.11 2.43; Ti 0.00 0.00 4.52; Mo 0.00 -3.19 -3.34; Mo -3.19 0.00 -3.34; Mo 0.00 3.19 -3.34; Mo 3.19 0.00 -3.34; N 4.18 0.00 2.21; N 0.00 4.18 2.22; N -4.18 0.00 2.23; N 0.00 -4.18 2.23; N 2.11 0.00 4.49; N 0.00 2.12 4.49; N -2.11 0.00 4.50; N 0.00 -2.11 4.50; Mo 4.66 1.65 -1.73; Mo -4.65 1.65 -1.73; Mo 1.65 4.65 -1.73; Mo 4.66 -1.64 -1.73; Ti 4.27 -2.04 2.39; Ti -2.04 -4.26 2.40; Ti -4.26 -2.04 2.40; Ti 2.03 -4.27 2.40; Ti 2.10 -2.10 4.45; Ti -2.10 2.10 4.45; Ti -2.10 -2.10 4.46; Ti 2.10 2.10 4.46; Mo -1.58 -1.58 -4.95; Mo -1.58 1.58 -4.96; Mo 1.58 -1.58 -4.96; Mo 1.58 1.58 -4.97; Mo -3.15 3.15 -3.33; Mo 3.15 3.15 -3.33; Ti 0.00 4.23 4.45; Ti 4.23 0.00 4.45; Ti 0.00 -4.23 4.48; Ti -4.23 0.00 4.48; Mo 0.01 6.31 -0.61; N 4.20 -2.10 4.44; N -2.10 -4.20 4.47; N -4.20 -2.10 4.47; N 2.10 -4.20 4.47; Mo 0.00 0.00 -6.50; N 0.00 0.00 6.60; Ti -6.30 0.00 2.01; Ti 2.12 -0.02 6.60; Ti -0.02 2.12 6.60; Ti -0.02 -2.10 6.65; Ti -2.10 -0.02 6.65; Mo 1.57 -4.73 -4.91; Mo 4.73 1.58 -4.92; Mo 1.58 4.73 -4.92; Mo 4.73 -1.57 -4.92; Mo 6.30 0.00 -3.38; Mo 0.00 -3.16 -6.48; Mo -3.16 0.00 -6.48; Mo 3.16 0.00 -6.49; Mo 0.00 3.16 -6.49; N 2.10 2.10 6.58; N 2.09 -2.10 6.61; N -2.10 2.09 6.61; N -2.10 -2.09 6.63; N 0.00 -6.30 4.42; N 4.20 0.01 6.58; N 0.00 -4.20 6.58; N 0.01 4.20 6.58; N -4.20 0.00 6.58; Mo 3.15 3.15 -6.48; Mo 3.15 -3.15 -6.48; Ti 2.12 -4.18 6.58; Ti 4.19 -2.11 6.58; Ti -2.10 -4.17 6.60; Ti -4.18 -2.10 6.60; Mo -1.58 -1.58 -8.05; Mo -1.58 1.58 -8.09; Mo 1.58 -1.58 -8.09; Mo 1.58 1.58 -8.10; Ti 0.07 0.07 8.62; N 2.14 -0.01 8.75; N -0.01 2.14 8.75; Mo 6.30 0.00 -6.49; N -0.03 -2.11 8.86; N -2.11 -0.03 8.86; Ti 2.06 2.06 8.65; Ti -0.01 -6.31 6.60; Ti 2.05 -2.09 8.75; Ti -2.09 2.05 8.75; Ti -2.09 -2.09 8.75; Mo 1.57 -4.73 -8.08; Mo 4.72 1.57 -8.09; Mo 1.57 4.72 -8.09; Mo 4.73 -1.57 -8.11; Mo 0.01 0.01 -9.62; Ti 4.21 0.02 8.66; Ti 0.02 4.22 8.66; Ti 0.05 -4.26 8.65; Ti -4.26 0.05 8.65; N 4.21 -2.09 8.55; N 2.13 -4.17 8.74; N -2.12 -4.18 8.75; N -4.18 -2.12 8.75; Mo 0.01 -3.17 -9.62; Mo -3.17 0.01 -9.62; Mo 3.16 0.00 -9.64; Mo 0.00 3.16 -9.64; Mo 3.14 3.14 -9.63; Mo 3.16 -3.14 -9.63; N -0.02 -6.31 8.75; Mo -0.58 -0.57 10.98; Mo 2.65 -0.35 10.90; Mo -0.35 2.65 10.90; Mo -1.58 -1.58 -11.08; Mo 1.60 -1.57 -11.23; Mo -1.58 1.60 -11.22; Mo -0.50 -3.31 10.95; Mo -3.32 -0.49 10.95; Mo 1.58 1.58 -11.26; Mo 6.29 -0.01 -9.64; Mo 2.92 2.92 10.91; Mo 2.65 -3.64 10.89; Mo 1.57 -4.74 -11.25; Mo 4.73 1.56 -11.26; Mo 1.56 4.73 -11.26; Mo 4.72 -1.58 -11.30; Mo 5.97 -0.33 10.90"}, "run_times": ["relaxations with the learned potential PET-MAD, which propose the guest's sites, 3 runs (128 to 146 atoms): 69 to 275 s each on 16 vCPUs (Intel Xeon).", "r²SCAN relaxation, 14 runs (128 to 146 atoms): 151 to 4,467 s each on 8 vCPUs (AMD EPYC, Intel Xeon).", "r²SCAN single point, with a search for lower electronic states, in the DFT code, 3 runs (128 to 146 atoms): 35 to 78 s each on one H200.", "r²SCAN single point, with a search for lower electronic states, in the DFT code, 8 runs (128 to 147 atoms): 36 to 497 s each on one H100.", "PBEsol stresses of the perfect crystal, for its lattice, in the DFT code (1 atoms): 5 s on 16 vCPUs (AMD EPYC).", "PBEsol single point, with a search for lower electronic states, in the DFT code, 7 runs (128 to 147 atoms): 25 to 43 s each on one H100.", "PBEsol single point, with a search for lower electronic states, in the DFT code (128 atoms): 269 s on 16 vCPUs (AMD EPYC).", "RPBE stresses of the perfect crystal, for its lattice, in the DFT code (1 atoms): 4 s on 16 vCPUs (AMD EPYC).", "RPBE single point, with a search for lower electronic states, in the DFT code, 5 runs (128 to 147 atoms): 24 to 37 s each on one H100.", "RPBE single point, with a search for lower electronic states, in the DFT code (128 atoms): 164 s on 16 vCPUs (AMD EPYC).", "r²SCAN single point, with a search for lower electronic states, in the DFT code, 5 runs (146 atoms): 697 to 1,687 s each on 16 vCPUs (AMD EPYC, Intel Xeon).", "RPBE single point, with a search for lower electronic states, in the DFT code, 2 runs (146 atoms): 24 to 34 s each on one H200.", "r²SCAN relaxation (146 atoms): 21 s on one H200.", "r²SCAN relaxation, 7 runs (146 to 147 atoms): 19 to 42 s each on one H100."]}